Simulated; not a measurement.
{"formula": "CsGdZnTe3", "space_group": "Cmcm", "property": "relaxed structure and ground state", "method": {"name": "PBE", "program": "dft", "in_general": "The crystal is relaxed with density functional theory in a plane-wave PAW code, using PBE, a GGA functional, with spin. DFT starts from a learned potential's guess (PET-MAD or PET-OMat) where that lies near the starting structure, and from the starting structure too where the guess goes far. A few collinear magnetic orders are tried wherever a moment survives, and the relaxation keeps the starting symmetry unless such an order lowers it. All this is at 0 K, for perfectly ordered crystals, without zero-point energy, spin–orbit coupling, a Hubbard U or long-range dispersion forces.", "caveats": ["Spin–orbit coupling, which is left out, may narrow this gap. In our tests on 257 tellurides, pooled over methods from PBE and r²SCAN to hybrids and G₀W₀, it took 0.2 eV off the gap in the median, and up to 0.6."]}, "structure": {"cell": {"a": 4.471, "b": 17.322, "c": 11.839}, "sites": [["Cs", "4c", 0, 0.2528, 0.25], ["Gd", "4a", 0, 0, 0], ["Zn", "4c", 0, 0.5354, 0.25], ["Te", "4c", 0, 0.9401, 0.25], ["Te", "8f", 0, 0.3812, 0.5612]], "relaxed_in": "PBE", "starting_structure": "a measured one from the Crystallography Open Database", "before_relaxation": {"space_group": "Cmcm", "cell": {"a": 4.416, "b": 16.715, "c": 11.699}, "sites": [["Cs", "4c", 0, 0.2562, 0.25], ["Gd", "4a", 0, 0, 0], ["Zn", "4c", 0, 0.54, 0.25], ["Te", "4c", 0, 0.9411, 0.25], ["Te", "8f", 0, 0.3762, 0.5584]]}}, "values": {"volume_Å3_per_atom": 38.2, "density_g_per_cm3": 5.35, "formation_energy_eV_per_atom": -1.126, "band_gap_eV": 0.95, "least_direct_gap_eV": 0.95, "magnetic_order": "antiferromagnetic", "net_spin_moment_μB_per_formula_unit": 0.0, "largest_atomic_spin_moment_μB": 6.9}, "measured": ["Measured at 153 K: a = 4.416 Å, b = 16.715 Å and c = 11.699 Å (Yao et al., Inorganic Chemistry, 2004; COD 4312032). The relaxed volume is 6.2% larger. In the measured cell, the relaxed fractional coordinates put every atom within 0.09 Å of its measured place."], "notes_on_the_results": {"notes": ["Relaxed CsGdZnTe₃: space group Cmcm, 12 atoms in the primitive cell, 38.20 Å³ per atom, 5.35 g/cm³", "Neighbours: Cs has 8 Te (4 at 3.92, 2 at 3.94 and 2 at 4.30 Å). Gd has 6 Te (4 at 3.12 and 2 at 3.14 Å) [GdTe₆ octahedron]. Zn has 4 Te (2 at 2.66 and 2 at 2.78 Å) [ZnTe₄ tetrahedron, angles 107 to 114°]. Te1 has 2 Zn at 2.78 Å (107° apart), 2 Gd at 3.14 Å and 2 Cs at 3.94 Å. Te2 has 1 Zn at 2.66 Å, 2 Gd at 3.12 Å and 3 Cs (2 at 3.92 and 1 at 4.30 Å). The shortest Gd–Zn distance is 3.76 Å.", "Formation energy: −1.126 eV per atom, from bcc Cs (space group Im-3m), hcp Gd (space group P6_3/mmc, antiferromagnetic in PBE, unlike the real metal), hcp Zn (space group P6_3/mmc) and trigonal Te (space group P3_121).", "Magnetism: antiferromagnetic, with no net moment. Spins are opposed in all of the Gd–Gd pairs at 4.47 Å and in all at 5.92 Å. The spins form alternating (112) layers, 3.5 Å apart. The pairs that Te bridges at over 140° are Gd–Te–Gd at 5.92 Å (141°), all opposed. The moments within atomic spheres, whose radii are about 0.4 of each atom's shortest bond and so grow with it, are Gd ±6.90 μB.", "This is the lowest state found from nine collinear starts. On the structure relaxed from parallel spins, rougher runs with fewer k-points give the states these energies in meV per Gd, by the share of Gd–Gd pairs that are opposed: this order (all at 4.47 Å, all at 5.92 Å and half at 8.94 Å), −5.5; all at 4.47 Å, half at 5.92 Å and half at 8.94 Å, −4.8; all at 4.47 Å, none at 5.92 Å and half at 8.94 Å, −4.0; none at 4.47 Å, all at 5.92 Å and all at 8.94 Å, −1.7; parallel, 0. With the full k-points, and relaxed only where that promised a gain, this state lies 4.8 meV per Gd below parallel spins. This order promised next to none, so its structure is the one to which the parallel start relaxed. The list leaves out further states, from −1.7 up.", "Band gap (PBE): 0.95 eV, direct. That is in the zone of the magnetic cell, which is twice as large as the crystal's primitive cell and folds its bands. Spin–orbit coupling, which is left out, may narrow this gap. In our tests on 257 tellurides, pooled over methods from PBE and r²SCAN to hybrids and G₀W₀, it took 0.2 eV off the gap in the median, and up to 0.6."]}, "run_times": {"this_calculation": ["PBE single point, 8 runs (spin-polarised): from 32 s (12 atoms, 48 k-points, light settings) to 76 s (24 atoms, 24 k-points, light settings) on 4 vCPUs (Intel Xeon), summing to 6.7 min.", "PBE single point, 4 runs (spin-polarised): from 8 s to 16 s (both of those: 24 atoms, 24 k-points, light settings) on 16 vCPUs, summing to 52 s.", "PBE relaxation, 4 runs (spin-polarised): from 13 s (12 atoms, 40 k-points, 6 steps) to 28 s (24 atoms, 72 k-points, 2 steps) on 16 vCPUs (AMD EPYC), summing to 72 s.", "PBE single point with band energies, 2 runs (24 atoms, 72 k-points, spin-polarised): 64 s (bands at 34 k-points) and 73 s (bands at 80 k-points) on 16 vCPUs.", "Together these used 96 vCPU-minutes."]}}